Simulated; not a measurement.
{"defect": "a vacancy of O", "passivant": "F", "place": "1.9 Å into the amorphous Al₂O₃ from interface 1, amorphous InGaZn₄O₇ under amorphous Al₂O₃", "stack": "amorphous Al₂O₃ on amorphous InGaZn₄O₇", "series": ["the passivants of one O vacancy (at O101, a vacancy of O) in a stack of amorphous Al₂O₃ on amorphous InGaZn₄O₇, by the passivant", "F at the O vacancy of amorphous Al₂O₃ in a stack of amorphous Al₂O₃ on amorphous InGaZn₄O₇, by its depth at interface 1, amorphous InGaZn₄O₇ under amorphous Al₂O₃"], "model": "The clean cell has 273 atoms and is 11.0 × 11.0 Å in the plane. It repeats 14 Å of amorphous InGaZn₄O₇ and 11 Å of amorphous Al₂O₃, with no vacuum. The periodic stack has 14 Å of amorphous InGaZn₄O₇ and 11 Å of amorphous Al₂O₃, with two abrupt interfaces and no hydrogen. Both glasses were melted and quenched together, with walls to keep their cations from mixing, on the learned potential NEP89, and then annealed on the learned potential PET-MAD, while a restraint kept the layers from polarising along the normal. This one was chosen from 10 that r²SCAN relaxed, by their energies, gaps, built-in fields and odd coordinations. r²SCAN aged it by keeping whichever of 490 local disturbances lowered it, and relaxed its atoms and its period at a fixed area. The disorder of so small a cell leaves a built-in field of about 0.6 V/nm in the amorphous Al₂O₃, in r²SCAN. It is one model of many possible local structures.", "method": "Plane-wave PAW DFT in our DFT code, with waves that fade out about a cutoff of 510 eV and end at 561, the one k-point (¼, ¼, ¼) and 0.01 eV of Gaussian smearing. The meta-GGA r²SCAN and the screened hybrid HSE06 each relaxed all the atoms, at a fixed lattice. The learned potential PET-MAD, which knows no charge, relaxed 54 starts of the bare defect and 44 with the passivant, and proposed their forms. Rough neutral single points, and then the relaxed states' orbitals, suggested which charges could be stable with the Fermi level between about -0.2 and 4.1 eV on HSE06's scale below. No charge past ±4 was tried, nor past ±2 in a cell that differs from the clean one only by an O atom or an added H. r²SCAN relaxed the likeliest forms, and any that were built by rule, with the charge +2 or 0 when bare and +1 or 0 with the passivant. In each charge that the bare defect or the passivated one held, it also relaxed any new form among the lowest two that another learned potential found from those forms and 32 or more distortions. For the bare and the passivated defect that search had two rounds, whose starts and forms are counted together, repeats included. The second had more and other distortions, and handed up to twice as many forms to r²SCAN. HSE06 relaxed the lowest of them, and further starts. Each charge's lowest state was then solved again with a free spin and a search for lower electronic states. A charge counts only if it stays at the defect, and its periodic images are removed by this study's own solution of Komsa and Pasquarello's model for layered dielectrics. The single points are only of the charges that HSE06 holds. So small a cell can't show a shallow level. A layer's band edges are calculated apart, in the same functional on a k-mesh, and lined up by the potential at its inner atoms. They are the bulk material's, and lack a thin layer's confinement, though a monolayer's are those of the lone sheet. A crystal's have r²SCAN's shift from spin–orbit coupling, which nothing else has, and a glass's lie in the tails of its bands. No energy has vibrations or temperature.", "known_errors": "Against 10 measured activation energies of H₂'s reaction with dangling bonds and of the H's loss, with zero-point terms, HSE06 was 0.35 eV off on average (16% of their size). That missed our marks, but beat predicting no change between like cases. The others' mean misses were: HISS 0.36 eV (17%), r²SCAN 0.39 eV (18%). At the Si and Ge of a channel, its barriers counted from H₂ in the gas were on average 0.33 eV too low (21%), and its energies to free an H atom 0.48 eV too high (18%). Some of the measured barriers count from H₂ dissolved in the oxide, which could move that first error by 0.1 eV (6%) either way. Those are all in Si, SiGe, SiC or SiO₂, and no other material's, passivant's or step's energy was checked. r²SCAN's anharmonic X–H stretches were on average 2.6% from 12 measured ones, some of them on free surfaces. That failed our check, as it did no better between like cases than predicting no change. Against 10 measured levels of dangling bonds at Si and SiC under SiO₂, HSE06 was 0.58 eV off on average (28% of the gap). That failed our check, as it did no better between like cases than predicting no change. On Si its +1/0 levels were on average 0.31 eV too low (28%), and its 0/−1 levels 0.13 eV too high (12%). On SiC those of a C adatom over a second-layer C, which may not be the measured centre, were 2.01 eV too high (62%). Against 46 measured levels of main-group defects in bulk crystals, placed in the middle of such stacks' channels, HSE06 gave a value for 43, and was 0.13 eV off on average (7% of the gap). That missed our marks, but beat predicting no change between like cases. Against 24 measured levels of transition metals placed likewise, HSE06 was 0.18 eV off on average (13% of the gap). That passed our check. Against 9 measured levels in insulators, which are less surely assigned, HSE06 gave a value for 7, and was 0.54 eV off on average (8% of the insulator's calculated gap), mostly too low. That missed our marks, but beat predicting no change between like cases. Against 36 measured valence offsets at insulators, HSE06 was 0.73 eV off on average (36% of their size), mostly too low. That missed our marks, but beat predicting no change between like cases. HSE06's isotropic hyperfine couplings were a median of 22% from 9 measured ones. That missed our marks, but beat predicting no change between like cases. A 4×4 k-mesh moved r²SCAN's formation energies of seven defects by up to 0.03 eV (about 1%) in a stack on Si that is 12 Å wide, and a Si vacancy's by 0.18 eV (about 5%) in one of 11 Å. The search for forms had one round unless the method says two, and it can miss a lower one, above all in a glass. After one round, a harder search put some charge over 0.1 eV lower in r²SCAN in 18 of 70 random defects, by 0.55 eV on average (19% of those formation energies) and up to 1.3. After two, a third round did so in 8 of 50 others, by 0.47 eV on average (23% of those formation energies) and up to 1.0. A state with fewer than two unpaired electrons had our DFT code's light search for lower electronic states, and its standard one lowered none of 180 such states. In 139 defects, VASP's r²SCAN levels on the same structures differed by 0.02 eV on average (0.8% of the first layer's HSE06 gap). In 73 cases drawn at random, a wider search from another seed found a passivated form over 0.1 eV lower in r²SCAN for 21, by up to 3.44 eV (74% of its binding energy). In 69 cases, VASP's r²SCAN binding energy on the same structures differed by 0.03 eV on average (0.5%).", "notes": ["The lone interstitial: In HSE06's charge 0 it brings the new bonds Al148–F274 and Al164–F274. In HSE06's charge −1 it brings the new bonds Zn48–O87, Al148–F274 and Al164–F274. ", "Bare: No vacancy was annealed. An ionic glass can close up around an ionised one, so charge +2 may reach lower forms, which would raise its levels. In two bulk cells of amorphous IGZO, anneals gained 0.5 to 0.9 eV, though much of that may have been the glass's own ageing.", "Bare: The defect may have further levels in its own layer's wider gap, since a charge whose orbital lies in the bands of amorphous InGaZn₄O₇ can't be kept on it here.", "Bare: At a level outside the gap of amorphous InGaZn₄O₇, one of the two charges would in time give its carrier to those bands. It stays at the defect here, since this thin cell's gap is wider or its own atoms hold it.", "With the passivant: Other charges were tried only in r²SCAN, which gave none that HSE06 took up. This cell can't show a shallow level.", "With the passivant: The defect may have further levels in its own layer's wider gap, since a charge whose orbital lies in the bands of amorphous InGaZn₄O₇ can't be kept on it here.", "Bare: In a separate study, in a cell of twice the area, charge 0 didn't stay at the defect or gave no result, so it may be bound only by the small cell."], "conventions": "Edges, levels and orbitals count from each functional's own valence edge of amorphous InGaZn₄O₇, where that layer comes nearest to the bare defect, though a lone interstitial inside that layer counts from the edge at its own place. A built-in field makes that edge vary with depth, which moves any energy that changes the charge. A binding energy is what it takes to remove the passivant, and a reaction energy is negative where passivation gives energy off. An energy at an edge or at mid-gap has the Fermi level there in amorphous InGaZn₄O₇, and each defect in its lowest held charge. Atoms keep their numbers in the clean stack, added ones follow those, and z runs across the layers. Each near atom is at its periodic image nearest the defect, so a bond may cross the cell's edge. An IAO charge is an atom's charge in our DFT code's intrinsic atomic orbitals.", "band_edges_eV": {"HSE06": {"amorphous InGaZn₄O₇": {"valence": 0.0, "conduction": 2.47}, "amorphous Al₂O₃": {"valence": 0.04, "conduction": 5.48}}, "HISS": {"amorphous InGaZn₄O₇": {"valence": 0.0, "conduction": 3.4}, "amorphous Al₂O₃": {"valence": -0.05, "conduction": 6.46}}, "TASK": {"amorphous InGaZn₄O₇": {"valence": 0.0, "conduction": 2.25}, "amorphous Al₂O₃": {"valence": -0.1, "conduction": 6.02}}, "r²SCAN": {"amorphous InGaZn₄O₇": {"valence": 0.0, "conduction": 1.32}, "amorphous Al₂O₃": {"valence": 0.0, "conduction": 4.37}}}, "binding_energy_eV": {"against a free F atom": {"at the valence edge": {"HSE06": 2.5, "HISS": 2.0, "r²SCAN": 3.78}, "at mid-gap": {"HSE06": 3.74, "HISS": 3.7, "r²SCAN": 4.44}, "at the conduction edge": {"HSE06": 4.98, "HISS": 5.39, "r²SCAN": 5.1}}, "against interstitial F, as found at one place 3.7 Å into the amorphous Al₂O₃": {"at the valence edge, where HSE06 gives that the charge 0": {"r²SCAN": 1.53}, "at mid-gap, where HSE06 gives that the charge −1": {"HSE06": 1.47, "r²SCAN": 1.53}, "at the conduction edge, where HSE06 gives that the charge −1": {"HSE06": 1.47, "r²SCAN": 1.53}}}, "reaction_energy_at_mid-gap_eV": {"exchanging atoms with F₂ molecules": {"HSE06": -2.96, "HISS": -3.05, "r²SCAN": -3.59}}, "effect on the gap of amorphous InGaZn₄O₇": {"bare, it has the charge +2 across the gap, as a fixed charge or an ionised donor; with the passivant, it has the charge +1 across the gap, as a fixed charge or an ionised donor": ["HSE06", "HISS", "r²SCAN"]}, "lowest_held_charges_as_the_Fermi_level_rises_through_that_gap": {"bare": {"HSE06": ["+2"], "HISS": ["+2"], "TASK": ["+2"], "r²SCAN": ["+2"]}, "passivated": {"HSE06": ["+1"], "HISS": ["+1"], "r²SCAN": ["+1"]}}, "charge_transition_levels_eV": {"bare": {"+2/0": {"HSE06": 4.01, "HISS": 4.76, "TASK": 3.38}}, "passivated": "No deep level was found."}, "agreement_of_the_functionals": {"spread_of_the_binding_energy_at_mid-gap": "0.74 eV, or 20% of HSE06's binding energy", "all_give_the_reaction_with_the_elements_one_sign": true, "all_give_one_effect_on_the_gap": true}, "bare_at_mid-gap_in_HSE06": [{"charge": "+2", "net_spin_moment_mu_B": 0, "atoms": [{"atom": "Al192", "bonds_angstrom": {"O269": 1.724, "O261": 1.725, "O234": 1.788, "O87": 1.813}, "bond_angles_degrees": [89.9, 100.7, 114.4, 114.5, 115.8, 118.1], "iao_charge": 1.31, "iao_charge_in_the_clean_stack": 1.29}, {"atom": "Al144", "bonds_angstrom": {"O216": 1.787, "O222": 1.816, "O228": 1.829, "O273": 1.877, "O255": 1.907}, "iao_charge": 1.24, "iao_charge_in_the_clean_stack": 1.2}, {"atom": "Al146", "bonds_angstrom": {"O245": 1.763, "O255": 1.768, "O269": 1.787, "O78": 1.837}, "bond_angles_degrees": [98.9, 103.9, 109.0, 109.0, 116.3, 119.5], "iao_charge": 1.27, "iao_charge_in_the_clean_stack": 1.25}, {"atom": "Al149", "bonds_angstrom": {"O262": 1.772, "O232": 1.773, "O228": 1.801, "O216": 1.856, "O257": 2.044}, "iao_charge": 1.33, "iao_charge_in_the_clean_stack": 1.3}, {"atom": "Ga3", "bonds_angstrom": {"O259": 1.826, "O102": 1.844, "O88": 1.879, "O140": 1.905}, "bond_angles_degrees": [86.6, 94.2, 104.3, 115.2, 115.3, 135.6], "iao_charge": 0.96, "iao_charge_in_the_clean_stack": 0.97}, {"atom": "O77", "bonds_angstrom": {"Ga4": 1.855, "Ga9": 1.866, "Zn38": 2.118}, "bond_angles_degrees": [100.3, 106.4, 129.8], "iao_charge": -0.87, "iao_charge_in_the_clean_stack": -0.79}, {"atom": "Ga9", "bonds_angstrom": {"O247": 1.783, "O258": 1.808, "O77": 1.866, "O237": 1.931}, "bond_angles_degrees": [93.5, 101.6, 106.4, 108.8, 120.6, 125.0], "iao_charge": 1.06, "iao_charge_in_the_clean_stack": 1.06}, {"atom": "O104", "bonds_angstrom": {"Al186": 1.715, "Zn38": 1.849, "Zn24": 2.12}, "bond_angles_degrees": [93.0, 118.4, 146.6], "iao_charge": -1.12, "iao_charge_in_the_clean_stack": -1.06}], "distances_across_the_defect_angstrom": {"Al144–Al149": 2.64, "Al144–Al146": 3.28, "Al192–Al146": 3.37, "Al146–Al149": 4.07, "Al192–Al149": 4.25, "Al192–Al144": 4.43}, "new_bonds_angstrom": {"Zn34–O143": 2.13, "Zn38–O77": 2.12, "O87–Al192": 1.81}, "broken_bonds_angstrom": {"Ga3–O77": 2.48, "Ga9–O104": 2.65, "Zn34–O222": 2.55, "Zn38–O269": 3.34}, "largest_move_of_a_host_atom_angstrom": {"within 5 Å": 0.81, "beyond": 0.28}, "included_correction_for_periodic_images_eV": 0.23}], "passivated_in_HSE06": [{"charge": "+1", "net_spin_moment_mu_B": 0, "atoms": [{"atom": "F274", "bonds_angstrom": {"Al192": 1.836}, "iao_charge": -0.51}], "new_bonds_angstrom": {"Zn34–O143": 2.26, "O87–Al192": 2.01, "Al192–F274": 1.84}, "largest_move_of_a_host_atom_angstrom": {"within 5 Å": 0.3, "beyond": 0.17}, "included_correction_for_periodic_images_eV": 0.07, "near_atoms_angstrom": {"F274": [0.0, 0.0, 0.0], "Al192": [-1.66, 0.76, -0.24], "Al144": [1.47, -1.74, -0.05], "Al149": [1.97, 0.41, 1.25], "O269": [-1.29, 0.59, -2.01], "Al146": [0.4, 0.03, -2.49], "O216": [1.46, -1.33, 1.7], "O261": [-2.53, -0.66, 0.33], "O234": [-1.28, 2.15, 0.84], "O255": [1.05, -1.53, -1.92], "O228": [2.69, -0.37, -0.2], "O257": [1.58, 2.28, 0.35], "O273": [-0.08, -2.8, 0.05], "O262": [0.86, 1.13, 2.41], "Al186": [-1.82, -2.28, -0.1], "Al161": [0.32, 2.56, 1.6], "O245": [1.42, 1.45, -2.36]}}], "higher_forms_with_the_passivant": {"charge +1": {"r²SCAN": [{"eV_higher": 0.82, "net_spin_moment_mu_B": 0, "new_bonds_angstrom": {"O123–Al146": 1.88, "Al144–F274": 2.11, "Al192–F274": 1.84}, "broken_bonds_angstrom": {"Zn28–O123": 2.83, "Al146–O269": 3.09}}]}}, "charges_tried_and_not_held_with_the_passivant": {"r²SCAN": {"0": "an electron lay in the stack's own empty states, wholly or in part"}}, "run_times": ["r²SCAN relaxation in our DFT code, 31 runs (272 to 274 atoms): 41 to 766 s each on 16 vCPUs (AMD EPYC, Intel Xeon).", "search of the defect's forms with the learned potential PET-MAD, 6 runs (272 to 274 atoms): 207 to 708 s each on 16 vCPUs (AMD EPYC).", "r²SCAN single point with a search for lower states in our DFT code, 4 runs (272 to 274 atoms): 156 to 392 s each on 16 vCPUs (AMD EPYC, Intel Xeon).", "r²SCAN rough single points on the proposed forms in our DFT code, 7 runs (272 to 274 atoms): 88 to 186 s each on 16 vCPUs (AMD EPYC, Intel Xeon).", "relaxations with a learned potential, and not DFT, 6 runs (272 to 274 atoms): 9 to 17 s each on one shared H100.", "HSE06 relaxation in our DFT code, 4 runs (272 to 274 atoms): 357 to 445 s each on 16 vCPUs (AMD EPYC).", "HSE06 single point with a search for lower states in our DFT code (273 atoms): 607 s on 32 vCPUs (AMD EPYC).", "HSE06 relaxation in our DFT code, 3 runs (272 to 274 atoms): 18 to 40 s each on one H200.", "HSE06 single point with a search for lower states in our DFT code, 3 runs (272 to 274 atoms): 35 to 40 s each on one H200.", "HSE06 single point with a search for lower states in our DFT code, 2 runs (272 to 274 atoms): 40 to 47 s each on one H100.", "HISS single point with a search for lower states in our DFT code, 3 runs (272 to 273 atoms): 52 to 58 s each on one H200.", "HISS single point with a search for lower states in our DFT code (273 atoms): 625 s on 32 vCPUs (AMD EPYC).", "TASK single point with a search for lower states in our DFT code, 3 runs (272 to 273 atoms): 135 to 178 s each on 16 vCPUs (AMD EPYC).", "HSE06 relaxation in our DFT code (274 atoms): 2,142 s on 32 vCPUs (AMD EPYC).", "HSE06 relaxation in our DFT code (274 atoms): 46 s on one H100."]}